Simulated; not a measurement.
{"formula": "Ag2MgSnSe4", "space_group": "I-42m", "property": "surface energy and band edges", "of": {"face": "(1 0 3)", "terminations": ["Se, with Sn at 0.39 Å beneath it as cut", "Ag, with Se at 0.47 Å and Mg at 0.84 Å beneath it as cut"]}, "method": {"name": "r²SCAN+rVV10 on a slab, with HSE06 for the band edges that are marked so", "program": "dft", "known_error": "In our tests on ten faces, ionisation energies were on average 0.4 eV off in HSE06 and 0.8 in r²SCAN, and up to 1.1 and 1.7 too low (MgO), and seven faces' affinities 0.3 and 0.4 eV off on average, and up to 0.9 and 1.2; the surface energy is untested."}, "notes": ["The cut breaks 6.3 Ag–Se (2.63 Å), 1.6 Mg–Se (2.59 Å) and 1.6 Sn–Se (2.55 Å) bonds per nm², for the two new faces together.", "The slab's two sides differ, so its energy and stress are their means, and any pair of numbers is in the order of the terminations.", "The slab is bare and stoichiometric. A learned potential (PET-OMat) chose its cut and starting positions, from which r²SCAN+rVV10 relaxed it, with its middle held. A reconstruction may have been missed.", "The values leave out spin–orbit coupling.", "The remaining notes are on the crystal's structure and ground state.", "r²SCAN+rVV10 puts Cu's and Ag's filled d levels too high, so such a compound's gap is typically 0.6 to 1.1 eV too narrow, and can close."], "caution": "Some of these results are doubtful; see the notes after them.", "structure": {"cell": {"a": 5.906, "c": 12.373}, "sites": [["Ag", "4d", 0, 0.5, 0.25], ["Mg", "2a", 0, 0, 0], ["Sn", "2b", 0, 0, 0.5], ["Se", "8i", 0.2475, 0.2475, 0.3788]], "relaxed_in": "r²SCAN+rVV10", "starting_structure": "a calculated one, made by putting other elements into a structure from the Materials Project or the Crystallography Open Database and relaxing it with the learned potential PET-OMat", "slab": {"atoms": 48, "thickness_A": 20.3, "surface_cell": {"a": 5.91, "b": 11.2, "gamma": 105.3}}}, "values": {"mean_surface_energy_J_per_m2": 0.5, "ionisation_energy_eV": [5.6, 5.52], "electron_affinity_eV": [5.16, 5.08], "ionisation_energy_hse06_eV": [5.95, 5.89], "electron_affinity_hse06_eV": [4.92, 4.87], "mean_tensile_surface_stress_averaged_over_directions_N_per_m": 0.4, "outer_atoms_move_out_from_slab_middle_A": [{"Se": -0.17}, {"Ag": -1.11}]}, "ground_state": {"method": "r²SCAN+rVV10", "program": "dft", "energy_above_hull_meV_per_atom": 32, "magnetic_order": "none"}, "notes_on_the_results": {"notes": ["Relaxing moves Ag atoms by up to 1.3 Å, so the values are of a face that has rearranged, and may no longer end as it was cut.", "Another cut of this face, which the learned potential puts about as low or lower, wasn't calculated to the end or failed a check.", "The remaining notes are on the crystal's structure and ground state.", "Another structure of this formula, one from Alexandria in space group I-4, lies 13 meV per atom below the crystal."]}, "run_times": {"this_property": ["The learned potential PET-OMat, first guess at the structure, which DFT may not use (8 atoms): 8 s on 4 vCPUs (AMD EPYC).", "The learned potential PET-OMat, screening and relaxations of candidate slabs, 3 runs (at most 128 atoms): from 76 s (1 face) to 3.1 min (13 faces) on 16 vCPUs, summing to 6.2 min.", "r²SCAN+rVV10 relaxation in a fixed cell (24 atoms, 16 k-points, cell with vacuum, 5 steps): 58 s on 4 vCPUs (Intel Xeon 6975P-C).", "r²SCAN+rVV10 relaxation in a fixed cell, 6 runs (cell with vacuum): from 34 s (32 atoms, 16 k-points, 4 steps) to 2.2 min (48 atoms, 8 k-points, 10 steps) on 16 vCPUs (AMD EPYC), summing to 8.0 min.", "r²SCAN+rVV10 single point, 5 runs: from 23 s (24 atoms, 9 k-points, cell with vacuum) to 1.7 min (24 atoms, 25 k-points, cell with vacuum) on 4 vCPUs, summing to 4.0 min.", "r²SCAN+rVV10 single point, 14 runs: from 18 s (32 atoms, 6 k-points, cell with vacuum) to 6.1 min (96 atoms, 25 k-points, cell with vacuum) on 16 vCPUs (AMD EPYC), summing to 20 min.", "r²SCAN+rVV10 single point with band energies, 3 runs (cell with vacuum): from 52 s (32 atoms, 25 k-points, bands at 28 k-points) to 3.0 min (64 atoms, 12 k-points, bands at 17 k-points) on 16 vCPUs (AMD EPYC), summing to 6.2 min.", "r²SCAN+rVV10 single point with band energies, 2 runs (8 atoms, bands at 1 k-point): 11 s (75 k-points) and 13 s (5×5×5 k-mesh) on 4 vCPUs (AMD EPYC).", "HSE06 single point with band energies (8 atoms, 75 k-points, bands at 1 k-point): 24 s on 16 vCPUs (AMD EPYC).", "HSE06 single point, 2 runs (cell with vacuum): 54 s (24 atoms, 9 k-points) and 1.9 min (32 atoms, 6 k-points) on 16 vCPUs (AMD EPYC).", "Together these used 12 vCPU-hours.", "These runs were for 5 cuts of its faces together."]}}